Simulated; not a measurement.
{"formula": "BeSeO3·H2O", "space_group": "P2_12_12_1", "property": "point defect", "of": {"defect": "O vacancy", "site": ["O", "4a", 0.2336, 0.4152, 0.142]}, "method": {"name": "HSE06 supercell at one k-point, with the atoms held where r²SCAN left them after a search in PBEsol, and corrected for its size", "program": "VASP 6.6.1, with our DFT code for the band gap and the permittivities, and pydefect 0.10.1 for the correction", "known_error": "Seven anion vacancies' levels were 0.5 eV from measured ones on average."}, "notes": ["Only the nearest neighbours are listed, so longer bonds may be left out.", "The remaining notes are on the crystal's structure and ground state.", "The gap in r²SCAN is typically 20 to 30% too narrow, by our tests."], "caution": "Some of these results are doubtful; see the notes after them.", "values": {"host_band_gap_eV": 6.58, "stable_charges": [2, 0], "further_charges_may_be_stable": true, "transition_levels": [{"charges": "+2/0", "above_valence_band_eV": 2.64, "below_conduction_band_eV": 3.93}]}, "structure": {"cell": {"a": 5.593, "b": 7.524, "c": 7.819}, "sites": [["Be", "4a", 0.114, 0.2383, 0.2323], ["H", "4a", 0.1325, 0.5918, 0.5588], ["H", "4a", 0.2269, 0.5381, 0.1845], ["Se", "4a", 0.2077, 0.0842, 0.5764], ["O", "4a", 0.091, 0.0874, 0.0836], ["O", "4a", 0.1614, 0.767, 0.2117], ["O", "4a", 0.21, 0.8302, 0.8841], ["O", "4a", 0.2336, 0.4152, 0.142]], "relaxed_in": "r²SCAN", "starting_structure": "a calculated one from the Materials Project"}, "ground_state": {"method": "r²SCAN", "program": "our DFT code", "energy_above_hull_meV_per_atom": 0, "magnetic_order": "none"}, "notes_on_the_results": {"notes": ["Charges from +2 to 0 were calculated, in a supercell of 128 atoms whose images lie 11.2 Å apart. There, at one mean-value k-point, away from Γ, VASP relaxed ten defect structures with PBEsol, and then, with r²SCAN, the best at each charge that the defect held. A relaxation stops, often at its first step in the second functional, once it is predicted to gain under 4 meV more in the first or 8 meV in the second, and that gain is counted. One that runs out of steps may have up to 50 meV left. The size correction (after Kumagai and Oba) uses a static permittivity of 4.4 to 6.1 by axis. Of three sites it is on the one that is lowest at a charge of +2, by 0.29 and 0.39 eV in PBEsol. Its other charges were started only there, and on another site its levels may differ. Of the four sites that O has, only three were calculated.", "VASP then ran HSE06 on three of the defect's structures and on the perfect cell, with the atoms held. Those are the states that were stable in r²SCAN or might become so, and the hybrid hasn't tested any other charge. The valence-band top is the perfect cell's highest level, moved by r²SCAN's step from its k-point to the true top, and the gap of 6.6 eV is HSE06's by our DFT code.", "As the Fermi level rises through the gap, the defect's charge goes from +2 to 0. (+2/0) lies 2.64 eV above the valence-band top and 3.93 eV below the conduction-band bottom. It takes more than one electron at once (negative U), and there the charge +1 lies 0.53 eV higher. No negative state was found to be stable in the gap.", "Counting from the valence-band top, the study from r²SCAN's energies, in the same gap, has (+2/0) at 2.58 eV.", "At a charge of +2, one H atom nearby moves 1.9 Å away from the site, and then has 1 O at 1.00 Å, while one other H atom moves 1.4 Å away from the site. At a charge of 0, its 2 nearest H (at first 0.99 Å away) move about 0.6 Å inwards.", "No run was made at a negative charge, since the search stops where PBEsol shows no level of the defect's own for more electrons, so such a state isn't ruled out.", "HSE06 often makes so wide a gap too narrow, by a few tenths of an eV or, in the widest, by over 2 eV, so levels may lie further from one edge or both than is given, and one just inside the true gap may be missed."]}, "run_times": {"this_property": ["Our DFT code, r²SCAN single point (32 atoms, 36 k-points): 30 s on 4 vCPUs (Intel Xeon).", "Our DFT code, HSE06 single point with band energies (32 atoms, 16 k-points, bands at 1 k-point): 62 s on 16 vCPUs (AMD EPYC).", "Our DFT code, r²SCAN single point with band energies (32 atoms, 54 k-points, bands at 4 k-points): 25 s on 4 vCPUs (AMD EPYC).", "Our DFT code, r²SCAN DFPT Γ-point phonons, permittivity and Born charges with their ground state (32 atoms, 36 k-points, further k-points of its own for the field's response): 80 s on 16 vCPUs (AMD EPYC).", "pydefect, finite-size charge corrections, 10 runs: 2 to 3 s each on 4 vCPUs, summing to 22 s.", "Its runs, timed or not, include those on the perfect crystal, and the semilocal search for the defect's structures."]}}